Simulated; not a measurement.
{"formula": "Ni3RhO6", "space_group": "R-3", "property": "relaxed structure and formation energy", "method": {"name": "r²SCAN+U (U = 2.4 eV on Ni)", "program": "dft", "known_error": "On oxides and halides with a U in our tests, it missed measured formation enthalpies by 0.03 eV per atom and volumes by 1% on average. Its competing phases and elements may have used any of our builds. Put on one zero, their energies agreed within 0.13 meV per atom in nine of ten, but about one magnetic run in fifty ended in another state."}, "notes": ["A learned potential took the relaxation's first steps, and DFT finished it. No distortion of lower symmetry was looked for, except any that an order of spins or orbitals brings, so the crystal may be unstable against one.", "The hull is built from a list of measured and predicted phases of these elements, in the same method. Most of those were relaxed by a learned potential and then loosely by DFT, which in a few left the potential's cell as it was.", "The energies of the metals with a U, and of O₂, F₂ and Cl₂, each have a shift that is fitted to measured formation enthalpies.", "The states at the Fermi level are averaged over about 0.1 eV.", "A label such as Rh1 counts that element's sites, in the structure's order.", "The formation energy is relative to Ni's fitted energy, fcc Rh and O₂'s fitted energy.", "Our list of phases has no other structure of this formula, so none was compared.", "The calculation leaves out spin–orbit coupling, which is strong on Rh, and can change or remove the moments, and with them the order and any gap.", "r²SCAN+U can choose the wrong magnetic order, or give one to a crystal that really has none."], "caution": "Some of these results are doubtful; see the notes after them.", "structure": {"cell": {"a": 8.409, "c": 10}, "sites": [["Ni", "18f", 0.0426, 0.2647, 0.2065], ["Rh", "3a", 0, 0, 0], ["Rh", "3b", 0, 0, 0.5], ["O", "18f", 0.0203, 0.1881, 0.8755], ["O", "18f", 0.0215, 0.2043, 0.3969]], "relaxed_in": "r²SCAN+U (U = 2.4 eV on Ni)", "before_relaxation": {"source": "a calculated one from the Alexandria database", "space_group": "R-3", "cell": {"a": 8.52, "c": 10.164}, "sites": [["Ni", "18f", 0.0433, 0.2648, 0.2071], ["Rh", "3a", 0, 0, 0], ["Rh", "3b", 0, 0, 0.5], ["O", "18f", 0.0215, 0.1887, 0.8762], ["O", "18f", 0.023, 0.2058, 0.3976]]}}, "values": {"formation_energy_eV_per_atom": -0.929, "energy_above_hull_meV_per_atom": 137, "band_gap_eV": 0.0, "states_at_fermi_level_per_eV_per_atom": 0.39, "unenhanced_sommerfeld_coefficient_mJ_per_K2_per_mol_of_atoms": 0.93, "density_g_per_cm3": 6.1, "volume_Å3_per_atom": 10.21, "magnetic_order": "ferrimagnetic", "kind_of_order_is_decided_in_this_method": true, "net_moment_μB_per_formula_unit": 3.0, "dimensions_of_bonding": 3, "is_polar": false, "nearest_neighbours_Å": {"Rh–O": 1.93, "Ni–O": 1.96}, "neighbours": {"Ni": "6 O at 1.96 to 2.15 Å", "Rh1": "6 O at 1.95 Å [RhO₆ octahedron, angles 84 to 96°]", "Rh2": "6 O at 1.93 Å [RhO₆ octahedron, angles 86 to 94°]", "O1": "1 Rh at 1.95 Å and 3 Ni (1 at 1.96, 1 at 1.98 and 1 at 2.09 Å)", "O2": "1 Rh at 1.93 Å and 3 Ni (1 at 1.96, 1 at 2.13 and 1 at 2.15 Å)"}, "shortest_distances_of_other_pairs_Å": {"Ni–Rh": 2.92, "Ni–Ni": 3.12}, "lowest_mixture_of_other_formulas": [{"formula": "Ni7O8", "space_group": "Fm-3m", "share_of_atoms": 0.643, "formation_energy_eV_per_atom": -1.166, "structure_is_from": "our own calculations"}, {"formula": "RhO2", "space_group": "P4_2/mnm", "share_of_atoms": 0.3, "formation_energy_eV_per_atom": -1.055, "structure_is_from": "the Materials Project"}, {"formula": "O2", "share_of_atoms": 0.057}], "energy_above_that_mixture_meV_per_atom": 137}, "notes_on_the_results": {"notes": ["Through its 6 O, Ni shares edges with 4 Ni and 2 Rh, and corners with 4 Ni (Ni–O–Ni 124°) and 2 Rh. Through its 6 O, each Rh shares edges with 6 Ni, and corners with 6 Ni.", "Occupations of the d shells' natural orbitals, out of 1 for each spin, with U = 2.4 eV on Ni: Ni, majority 0.99 × 3, 0.97, 0.93 and minority 1.00, 0.99 × 2, 0.19, 0.16.", "The electrons with a U may settle in several states, and this is the lowest that a search found in this cell.", "The crystal comes out as a metal with its U, which suits insulators: a U favours moments, and an order of charges or orbitals that would open a gap can be missed."]}, "run_times": {"relaxation_and_ground_state": ["The learned potential PET-OMat, first guess at the structure, which DFT may not use (20 atoms): 13 s on 4 vCPUs (AMD EPYC).", "r²SCAN+U single point (20 atoms, 54 k-points, spin-polarised): 26 s on 4 vCPUs (AMD EPYC).", "r²SCAN+U single point, 11 runs (spin-polarised, light settings): from 20 s to 3.3 min (both of those: 20 atoms, 128 k-points) on 16 vCPUs (Intel Xeon), summing to 15 min.", "r²SCAN+U search for the lowest filling of the orbitals, 2 runs (20 atoms, 3×3×3 k-mesh, spin-polarised, light settings): 26 s to 2.3 min each on 4 vCPUs (Intel Xeon).", "r²SCAN+U single point, 4 runs (20 atoms): from 12 s (32 k-points, spin-polarised, light settings) to 16 s (54 k-points, spin-polarised) on 4 vCPUs (Intel Xeon), summing to 55 s.", "r²SCAN+U single point, 20 runs (spin-polarised): from 10 s to 3.6 min (both of those: 20 atoms, 128 k-points, light settings) on 16 vCPUs, summing to 16 min.", "r²SCAN+U relaxation, 2 runs (20 atoms, 196 k-points, spin-polarised): 33 s (6 steps) and 62 s (7 steps) on 16 vCPUs (Intel Xeon).", "r²SCAN+U single point with band energies, 2 runs (20 atoms, 432 k-points, spin-polarised): 17 s (bands at 7 k-points) and 52 s (bands at 178 k-points) on 16 vCPUs.", "Together these used 9.1 vCPU-hours."]}}